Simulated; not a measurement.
{"formula": "LiGaSnF6", "space_group": "P312", "property": "band gap under pressure", "method": {"name": "r²SCAN, from cells of slightly less and more volume with the shape and atoms relaxed, at 0 K", "program": "dft", "known_error": "In our tests of r²SCAN on nine mostly stiff crystals without moments, the gap's dE/d ln V was on average 1.0 eV from the measured one and its dE/dP 7 meV per GPa, though a soft crystal's error per GPa can be many times that."}, "notes": ["The slopes leave out spin–orbit coupling, which can change them.", "The remaining notes are on the crystal's structure and ground state.", "The gap of a halide in r²SCAN is typically 25 to 35% too narrow, by our tests."], "values": {"gap_slope_with_pressure_meV_per_GPa": -51.3, "gap_slope_with_log_volume_eV": 3.37, "least_direct_gap_slope_with_log_volume_eV": 1.13, "hydrostatic_bulk_modulus_GPa": 65.7}, "structure": {"cell": {"a": 5.148, "c": 5.148}, "sites": [["Li", "1a", 0, 0, 0], ["Ga", "1c", "1/3", "2/3", 0], ["Sn", "1f", "2/3", "1/3", 0.5], ["F", "6l", 0.043, 0.3505, 0.2082]], "relaxed_in": "r²SCAN", "starting_structure": "a calculated one from the Alexandria database"}, "ground_state": {"method": "r²SCAN", "program": "dft", "energy_above_hull_meV_per_atom": 23, "band_gap_eV": 4.34, "band_gap_with_spin_orbit_eV": 4.3, "magnetic_order": "none"}, "notes_on_the_results": {"notes": ["With 2% less and more volume (steps of 0.02 in ln V), and the shape and atoms relaxed, the pressure changes by +1.37 and −1.26 GPa, which is a bulk modulus of 65.7 GPa. Each 1% of volume changes a by 0.32% and c by 0.36%.", "The r²SCAN gap changes by −70 meV when squeezed and by +64 meV when stretched, so dE/d ln V is 3.37 eV and dE/dP is −51.3 meV per GPa.", "The least direct gap changes by −23 meV when squeezed and by +23 meV when stretched, so its dE/d ln V is 1.13 eV and its dE/dP is −17.2 meV per GPa."]}, "run_times": {"this_property": ["r²SCAN relaxation in a fixed cell, 7 runs (9 atoms, 7×7×7 k-mesh): from 3 s (1 step) to 29 s (4 steps) on 16 vCPUs, summing to 66 s.", "r²SCAN single point with band energies, 3 runs (9 atoms, 96 k-points, bands at 38 k-points): 10 s each on 4 vCPUs (Intel Xeon), summing to 30 s.", "Together these used 20 vCPU-minutes."]}}